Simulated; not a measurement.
{"series": "Capture at the (+3/+2) level of F_O in α-Al₂O₃, alone and with a neighbouring defect", "what_changes": "the neighbour", "about": "These values are gathered from the members' own records, and the series may have further members that aren't given here. A pair of members is compared in the methods that have both. The methods disagree on it if two put it in opposite orders, each by more than any stated margin, and it's otherwise too close to tell if one is within that margin. Signs are counted likewise. A percentage is null where the mean size is within the margin. Agreement between methods doesn't show that they're right.", "quantities": [{"quantity": "the level above the valence band, in eV", "methods_and_checks": ["DFT, in supercells of 120 to 224 sites, with the screened hybrid HSE06, r²SCAN with 1/ε∞ of exact exchange (DD-r²SCAN), the middle-range hybrid HISS and plain r²SCAN. Each has its own band edges and its own curves, along the line between the two charges' minima. A small v is a vacancy. HSE06's levels passed their lab check, missing 55 measured ones, mostly in Si, Ge and GaN, by 0.13 eV on average (10% of the gap), while HISS's and r²SCAN's failed it. HSE06's differences within a host missed by 0.14 eV, nearly their own mean size, its only three in oxides were about 0.4 eV too shallow, and no gate oxide or silicon nitride was checked."], "members": [{"member": "F_O–v_Al", "note": "Its own record has further notes. It's outside the gap in r²SCAN. The search for starts, in HSE06 or r²SCAN, met a state well under its own lowest F_O–v_Al(+3), at this charge or another, in which the host had rearranged further or another defect had formed. That state wasn't taken as a start.", "HISS": 0.76, "r²SCAN": -0.55}, {"member": "F_O–H_i", "note": "Its own record has further notes. It's outside the gap in r²SCAN.", "HSE06": 0.12, "DD-r²SCAN": 1.17, "HISS": 0.63, "r²SCAN": -0.49}, {"member": "C_Al–F_O", "note": "It's outside the gap in r²SCAN.", "HSE06": 0.26, "DD-r²SCAN": 1.33, "HISS": 0.77, "r²SCAN": -0.35}, {"member": "C_O–F_O", "note": "Its own record has further notes. In C_O–F_O(+3), C has left its site.", "HSE06": 2.55, "DD-r²SCAN": 3.42, "HISS": 3.12, "r²SCAN": 1.55}, {"member": "F_O–N_O", "note": "Its own record has further notes. It's outside the gap in r²SCAN. The search for starts, in HSE06 or r²SCAN, met a state well under its own lowest F_O–N_O(+3), at this charge or another, in which the host had rearranged further or another defect had formed. That state wasn't taken as a start.", "HSE06": 0.74, "DD-r²SCAN": 1.85, "HISS": 1.37, "r²SCAN": -0.05}, {"member": "Cl_O–F_O", "note": "Its own record has further notes. It's outside the gap in r²SCAN.", "HSE06": 0.45, "DD-r²SCAN": 1.52, "HISS": 0.96, "r²SCAN": -0.2}, {"member": "F_O–La_Al", "note": "Its own record has further notes. It's outside the gap in r²SCAN. The search for starts, in HSE06 or r²SCAN, met a state well under its own lowest F_O–La_Al(+3), at this charge or another, in which the host had rearranged further or another defect had formed. That state wasn't taken as a start. The search for starts, in HSE06 or r²SCAN, met a state well under its own lowest F_O–La_Al(+2), at this charge or another, in which the host had rearranged further or another defect had formed. That state wasn't taken as a start.", "HSE06": 0.05, "DD-r²SCAN": 1.07, "HISS": 0.52, "r²SCAN": -0.53}]}, {"quantity": "the mean of the two charges' relaxation energies, in eV", "methods_and_checks": ["DFT, in supercells of 120 to 224 sites, with the screened hybrid HSE06, r²SCAN with 1/ε∞ of exact exchange (DD-r²SCAN), the middle-range hybrid HISS and plain r²SCAN. Each has its own band edges and its own curves, along the line between the two charges' minima. A small v is a vacancy. These missed their lab check: 20 in HSE06, mostly in GaN, were too large by 0.17 eV on average (53% of their mean), as an offset and not a factor, though changes within a host were good to 28%."], "members": [{"member": "F_O–v_Al", "note": "Its own record has further notes. HSE06's and r²SCAN's rest on an extended curve. In HSE06, DD-r²SCAN, HISS and r²SCAN F_O–v_Al(+2) changes its electronic state on the way to the conduction band, probably as its remaining hole hops to the carrier's atom.", "HSE06": 1.44, "DD-r²SCAN": 1.71, "HISS": 1.72, "r²SCAN": 0.78}, {"member": "F_O–H_i", "note": "Its own record has further notes. HSE06's and r²SCAN's rest on an extended curve.", "HSE06": 1.42, "DD-r²SCAN": 1.67, "HISS": 1.66}, {"member": "C_Al–F_O", "note": "HSE06's and r²SCAN's rest on an extended curve.", "HSE06": 1.37, "DD-r²SCAN": 1.63, "HISS": 1.62, "r²SCAN": 1.0}, {"member": "C_O–F_O", "note": "Its own record has further notes. In C_O–F_O(+3), C has left its site.", "HSE06": 3.33, "DD-r²SCAN": 3.56, "HISS": 3.61, "r²SCAN": 3.13}, {"member": "F_O–N_O", "note": "Its own record has further notes. r²SCAN's rests on an extended curve.", "HSE06": 1.71, "DD-r²SCAN": 1.9, "HISS": 1.89, "r²SCAN": 1.62}, {"member": "Cl_O–F_O", "note": "Its own record has further notes. HSE06's and r²SCAN's rest on an extended curve.", "HSE06": 1.43, "DD-r²SCAN": 1.65, "HISS": 1.64}, {"member": "F_O–La_Al", "note": "Its own record has further notes. r²SCAN's rests on an extended curve.", "HSE06": 1.28, "DD-r²SCAN": 1.7, "HISS": 1.68, "r²SCAN": 0.64}]}, {"quantity": "the classical barrier to capturing a hole, in eV, where the level is in the gap and the curves give one under 2.5", "methods_and_checks": ["DFT, in supercells of 120 to 224 sites, with the screened hybrid HSE06, r²SCAN with 1/ε∞ of exact exchange (DD-r²SCAN), the middle-range hybrid HISS and plain r²SCAN. Each has its own band edges and its own curves, along the line between the two charges' minima. A small v is a vacancy. These missed their lab check: half of 16 in HSE06 were 0.12 to 2.3 eV where the measured activation energy is under 0.09, so a high one doesn't show that the real capture is slow."], "members": [{"member": "F_O–v_Al", "note": "Its own record has further notes. HSE06's and DD-r²SCAN's rest on an extended curve.", "DD-r²SCAN": 0.06}, {"member": "F_O–H_i", "note": "Its own record has further notes.", "DD-r²SCAN": 0.03}, {"member": "C_Al–F_O", "DD-r²SCAN": 0.01}, {"member": "C_O–F_O", "note": "Its own record has further notes. In C_O–F_O(+3), C has left its site.", "HSE06": 0.01, "r²SCAN": 0.07}, {"member": "F_O–N_O", "note": "Its own record has further notes.", "DD-r²SCAN": 0.0, "HISS": 0.04}, {"member": "Cl_O–F_O", "note": "Its own record has further notes.", "DD-r²SCAN": 0.0, "HISS": 0.07}, {"member": "F_O–La_Al", "note": "Its own record has further notes. DD-r²SCAN's rests on an extended curve.", "DD-r²SCAN": 0.05}]}]}